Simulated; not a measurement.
{"title": "A matched pair for the selective deposition of Mo: Mo(CO)₆, with Si(nPr)Cl₃ as the inhibitor, on W(110) and on Si₃N₄", "precursor": "Mo(CO)₆ [hexacarbonylmolybdenum]", "inhibitor": "Si(nPr)Cl₃ [trichloro(propyl)silane]", "co-reactant": "H₂ [hydrogen]", "series": ["Selective deposition: each precursor, after Si(nPr)Cl₃ [trichloro(propyl)silane], on two surfaces. The first is bare W(110), and the second is amorphous Si₃N₄ with 4.3 NH₂ and 4.3 NH per nm²", "Selective deposition: Mo(CO)₆ [hexacarbonylmolybdenum], after each inhibitor, on two surfaces. The first is bare W(110), and the second is amorphous Si₃N₄ with 4.3 NH₂ and 4.3 NH per nm²"], "method": "Plane-wave PAW DFT, on periodic slabs. Learned potentials quenched any glass and proposed the poses and paths, and r²SCAN+rVV10 refined the lowest, so it gives the structures, bond lengths and charges. The other functionals' energies are single points on those structures, with hybrids only where the slab has a gap. A lower pose or path may exist, and only a few sorts of first reaction were searched. On a layer those were up to three sorts at what is left of the surface, and one attack on the inhibitor.", "known_errors": "Such calculations failed our test of whether they predict a measured selectivity. A kinetic rule, which we fixed beforehand, turned their energies into a call of growth on one surface, on the other, or with no selectivity. It was right for 22 of 50 published cases (44%), where always saying “no selectivity” is right for 25. Of the 25 selective cases it got 6 and had 3 backwards, and it called 9 of the other 25 selective. Where all the functionals agreed it was right for 19 of 38. On 24 further cases it got 11, as does that same guess. This tests the slabs, the energies and that rule together, and says nothing of any one energy's accuracy. The simpler comparisons of rates that are given here weren't tested themselves, and neither they nor the methods' agreement should be read as a forecast of whether or where a film grows. Each surface is one small, ideal patch, which is taken to stay as it is. A rate is that of the most reactive site that was found, however scarce, so a face with few such sites can seem as reactive as one with many. Steps, grain boundaries, dirt, later reactions, the precursor's decomposition in the gas and the growth of nuclei are left out, so a ratio of first steps' rates isn't a film's selectivity. This method's transition states missed our check against measurements: r²SCAN+rVV10 put 18 of 19, mostly of small molecules on silicon and metals, lower against the gas than experiments do, and was off by 0.38 eV on average (76% of their mean size, or 3.7 decades in a rate at 250 °C), and rev-vdW-DF2 by 0.30 eV (59%). A second check judged r²SCAN+rVV10's mean errors by pass marks that we fixed beforehand. Its measurements are mostly of small molecules, and its desorptions mostly of weakly bound ones, near 200 K. The 55 free-energy barriers to desorption from metals were 22% off, mostly too high, which passes, but is no better than guessing one value for all (rev-vdW-DF2 was 30% off, mostly too low, and misses). Without Au and Ag r²SCAN+rVV10's error is 32%, which would miss. The 31 on bare oxides and graphite were 18% off, which passes (rev-vdW-DF2 was 29% off, and misses). The 20 prefactors of desorption were 1.5 decades off, mostly too high, which only just passes, but is no better than guessing one value for all. The 16 free-energy barriers to a first reaction on metals were 26% off, mostly too low, which misses (rev-vdW-DF2 was 26% off, mostly too low, and misses). The 14 free-energy barriers to a layer's decomposition on metals were 51% off, mostly too high, which misses, and is no better than guessing one value for all (rev-vdW-DF2 was 50% off, and misses). The worst was four times too high, in a perfect layer that left its fragments no free site, and 3 more layers gave no value. The 10 chances that a precursor reacts at a collision were 4.2 decades off, too high in 8, which misses, and is no better than guessing one value for all (rev-vdW-DF2 was 4.0 decades off, too high in 8, and misses). About half of those references are our estimates from the dose that saturates a face, whereas the calculation is for its best site. The 12 chances that H₂ or CH₄ reacts at a collision with a metal were 1.6 decades off, too high in 12, which passes (rev-vdW-DF2 was 1.0 decades off, too high in 10, and passes). The 43 full layers' densities were 27% off, which misses. On metals the outcome was right for 42 of 43 molecules that react on heating, and 18 of 27 that leave whole, which misses. Another 5 of its slowest cases hadn't ended. No rate was checked for a precursor of Mo, Ru or Hf, on a native oxide, or for any precursor on a layer. The Si₃N₄ slab isn't in its lowest form. The values here count from the slab as it was prepared, unless they say otherwise.", "definitions": "Energies are electronic ones, in eV, with no zero-point term. A binding energy, a top and a reaction energy count from the surface and the molecule apart, and are negative where they lie lower. A reaction's top is its highest saddle, or what stands in for one, and its products may lie higher still. Its barrier is that top above the whole molecule's bound state, as it's given. No barrier was searched between that state and the gas or a path's start, so the desorption barrier is taken as the binding's size. A reaction's values are those of the site where its path was followed, and its product may lie lower at another. A table of the fastest reaction's rates takes each method's own fastest at each temperature. But on a layer each reaction's way in from the gas was followed too, and gives the top where it's the harder step. A layer's loss counts from the intact layer, with any co-reactant apart. It's that of one of the better-held molecules, so a weaker one may go sooner, and the last ones later. A method that has no value for it is given r²SCAN+rVV10's in the fates. Those and the uptakes are a freshly dosed layer's, before any co-reactant. A star marks what is bound to the surface, and ·H a molecule or ligand that has taken up a hydrogen.", "rates": {"about": "Rates are by transition-state theory, from each named method's energies on r²SCAN+rVV10's structures, with a value for each temperature. The spread is the range of the methods' logarithms. rev-vdW-DF2 and optB88-vdW are close kin, so their agreement shows little. Gases are ideal, with their translation, rigid rotation, symmetry number and spin. Calculated vibrations are r²SCAN+rVV10's harmonic ones, of the whole molecule and of the surface's light atoms that it engages. A small imaginary one counts as real, and any under 50 cm⁻¹ is raised to that. Estimated vibrations come from a rule of ours, which turns a gas's rigid motions into soft vibrations and is fitted to calculated ones, so their prefactors are only typical ones. On 919 calculated states, most of them outside that fit, it misses the free energy's thermal part by 12% on average (about 13-fold in a rate at 280 °C), and by far more with bulky ligands, so it's shifted to match a like calculated state where there is one. For a bulky precursor that is bonded or reacting on an insulator's layer, that shift instead comes from fits of ours to how tightly its structure is held, made on about 4,000 calculated states. With each face left out in turn, they miss those states' thermal part by 5% on average (about threefold in a rate at 250 °C). They're less sure in the most crowded states, and at a top that is no saddle. On a conductor's layer the same fits are used, and are less sure, since they were made on insulators. They're corrected there by half of their mean miss on the clean face, for that precursor or else for others. Every site is taken to cover 0.2 nm², to match the calculated one, to ignore its neighbours and to trap each molecule that strikes it while it's empty. Desorption follows from that by detailed balance. “At once” marks a constant over kT/h, about 10¹³ s⁻¹, where this theory fails and no spread is given. A reaction's rate is how fast an unreacted site is converted for good, if that were its only reaction. A product can fall back until its by-product leaves, or until a further step uses it up, which is assumed to take a second. Only the time that a site spends unreacted is counted, so a rate can exceed that step's. A layer's group that leaves as a molecule counts as lost only once it's in the gas. The rate includes the wait for a molecule, so it can't exceed the collisions, and methods that all reach that limit may still differ on the barrier. Tunnelling, other conformers and a weakly bound molecule's free gliding are left out, so the spread isn't the whole error. These are single steps on an ideal face, and not rates of growth.", "celsius": [150, 250, 350], "pressures_Pa": {"precursor": 10, "inhibitor": 100, "co-reactant": 100}}, "surfaces": {"W(110)": {"is": "bare W(110)", "work_function_eV": {"r²SCAN+rVV10": 4.99}}, "Si₃N₄": {"is": "amorphous Si₃N₄ with 4.3 NH₂ and 4.3 NH per nm²", "note": "This is one patch of 1.2 nm² of one glass, whose sites differ from each other and from other patches'. Its top has tetrahedra that share an edge, which may be unusually reactive.", "slab's_band_edges_from_the_vacuum_eV": {"r²SCAN+rVV10": {"highest_filled": -4.53, "lowest_empty": -0.76}, "HSE06-D3(BJ)": {"highest_filled": -5.15, "lowest_empty": -0.75}}}}, "precursor_on_the_clean_surfaces": {"W(110)": {"cell": "1.13 nm², 64 atoms before the gas, 3×3 k-points and 540 eV", "doubts": ["Some of these results are doubtful; see the notes after them."], "whole_molecule": {"held_by": "8 bonds between its C and the face's W, 4 bonds between its Mo and the face's W and 4 bonds between its O and the face's W", "shortest_distances_Å": {"its C to the face's W": 2.01, "its Mo to the face's W": 2.74, "its O to the face's W": 2.05}, "its_most_stretched_bond": "Mo–C, by 27%", "bader_charge_of_the_bound_molecule_e": -3.26, "binding_energy_eV": {"r²SCAN+rVV10": -5.52, "rev-vdW-DF2": -4.76, "optB88-vdW": -4.43, "spread": "1.09 eV (20%)"}, "vibrations": "calculated", "desorption": {"log10_prefactor_per_second_at_250_C": 19.9, "log10_rate_constant_per_second": {"r²SCAN+rVV10": [-46.4, -33.7, -25.1], "rev-vdW-DF2": [-37.3, -26.3, -18.9], "optB88-vdW": [-33.3, -23.1, -16.2], "spread": [13.1, 10.6, 8.9]}}}, "fastest_reaction_by_r²SCAN+rVV10_at_250_C": {"equation": "Mo(CO)₆ → Mo(CO)₅* + CO*", "doubts": ["Some of these results are doubtful; see the notes after them."], "sort": "scission of its Mo–CO bond", "lengths_at_its_top_Å": {"Mo–C, parting": 2.58}, "bader_charge_of_the_gas's_atoms_at_its_end_e": -3.26, "reaction_energy_eV": {"r²SCAN+rVV10": -6.22, "rev-vdW-DF2": -5.41, "optB88-vdW": -5.06, "spread": "1.16 eV (19%)"}, "vibrations": "calculated and estimated", "notes_on_the_results": {"doubts": ["A constrained structure stands in for its transition state, so its rate is rough.", "Its reaction energy is that of a lower form of the product, to which no way was calculated."]}}, "notes_on_the_results": {"doubts": ["The bound molecule has a bond far longer than in the gas (Mo–C, by 27%), so it's only loosely called whole."]}}, "Si₃N₄": {"whole_molecule": {"held_by": "1 hydrogen bond between its O and the face's H", "shortest_distances_Å": {"its O to the face's H": 2.25}, "bader_charge_of_the_bound_molecule_e": -0.04, "binding_energy_eV": {"r²SCAN+rVV10": -0.55, "rev-vdW-DF2": -0.41, "optB88-vdW": -0.62, "HSE06-D3(BJ)": -0.67, "ωB97M-V": -0.6, "spread": "0.26 eV (47%)"}, "vibrations": "calculated", "desorption": {"log10_prefactor_per_second_at_250_C": 16.8, "log10_rate_constant_per_second": {"r²SCAN+rVV10": [11.6, 12.6, "at once"], "rev-vdW-DF2": ["at once", "at once", "at once"], "optB88-vdW": [10.7, 11.9, 12.7], "HSE06-D3(BJ)": [10.1, 11.4, 12.3], "ωB97M-V": [10.9, 12.1, 12.8]}}}, "fastest_reaction_by_r²SCAN+rVV10_at_250_C": {"equation": "Mo(CO)₆ → Mo(CO)₅* + CO", "sort": "loss of its CO to the gas", "lengths_at_its_top_Å": {"Mo–C, parting": 2.66, "Mo–N, forming": 2.89}, "reaction_energy_with_the_by_product_in_the_gas_eV": {"r²SCAN+rVV10": -0.04, "rev-vdW-DF2": 0.04, "optB88-vdW": -0.15, "HSE06-D3(BJ)": -0.2, "ωB97M-V": -0.19, "spread": "0.24 eV"}, "desorption_barrier_of_the_by_product_eV": {"r²SCAN+rVV10": 0.32, "rev-vdW-DF2": 0.29, "optB88-vdW": 0.37, "HSE06-D3(BJ)": 0.35, "ωB97M-V": 0.32, "spread": "0.08 eV (25%)"}, "vibrations": "calculated", "log10_prefactor_per_second_at_250_C": 12.6}, "other_reactions": [{"equation": "Mo(CO)₆ → MoC₆O₆(NH₂)*, with what it took from the face in brackets", "doubts": ["Some of these results are doubtful; see the notes after them."], "r²SCAN+rVV10": {"reaction_energy_eV": -0.6}, "notes_on_the_results": {"doubts": ["Its reaction energy is that of a lower form of the product, to which no way was calculated."]}}]}}, "inhibitor_on_the_clean_surfaces": {"W(110)": {"cell": "1.13 nm², 64 atoms before the gas, 3×3 k-points and 510 eV", "whole_molecule": {"held_by": "2 bonds between its Cl and the face's W", "shortest_distances_Å": {"its Cl to the face's W": 2.72}, "bader_charge_of_the_bound_molecule_e": -0.12, "binding_energy_eV": {"r²SCAN+rVV10": -1.0, "rev-vdW-DF2": -0.82, "optB88-vdW": -0.89, "spread": "0.18 eV (18%)"}, "vibrations": "calculated", "desorption": {"log10_prefactor_per_second_at_250_C": 17.6, "log10_rate_constant_per_second": {"r²SCAN+rVV10": [6.6, 8.7, 10.1], "rev-vdW-DF2": [8.8, 10.5, 11.6], "optB88-vdW": [7.9, 9.8, 11.0], "spread": [2.2, 1.8, 1.5]}}}, "fastest_reaction_by_r²SCAN+rVV10_at_250_C": {"equation": "Si(nPr)Cl₃ → SiC₃H₇* + Cl* + Cl* + Cl*", "doubts": ["Its top is the highest structure on the lowest way through all that DFT's search calculated, and may be no true saddle.", "Some of these results are doubtful; see the notes after them."], "sort": "a reaction in which its Si–Cl bond parts", "lengths_at_its_top_Å": {"Si–Cl, parting": 2.11}, "bader_charge_of_the_gas's_atoms_at_its_end_e": -2.1, "reaction_energy_eV": {"r²SCAN+rVV10": -5.73, "rev-vdW-DF2": -5.09, "optB88-vdW": -4.9, "spread": "0.83 eV (14%)"}, "vibrations": "calculated and estimated", "log10_prefactor_per_second_at_250_C": 12.2, "notes_on_the_results": {"doubts": ["An approximate top stands in for its transition state, so its rate is rough.", "Its reaction energy is that of a lower form of the product, to which no way was calculated."]}}, "other_reactions": [{"equation": "Si(nPr)Cl₃ → SiC₃H₇Cl* + Cl* + Cl*, in which further bonds part too", "doubts": ["Some of these results are doubtful; see the notes after them."], "r²SCAN+rVV10": {"reaction_energy_eV": -4.01}, "notes_on_the_results": {"doubts": ["Another proposed path, which might be lower, came to nothing in DFT.", "Bonds other than its own changed too, and the energies include that.", "Its reaction energy is that of a lower form of the product, to which no way was calculated."]}}]}, "Si₃N₄": {"whole_molecule": {"held_by": "no bond or hydrogen bond, going by distances", "shortest_distances_Å": {"its Cl to the face's H": 2.68}, "bader_charge_of_the_bound_molecule_e": -0.02, "binding_energy_eV": {"r²SCAN+rVV10": -0.68, "rev-vdW-DF2": -0.61, "optB88-vdW": -0.82, "HSE06-D3(BJ)": -0.84, "ωB97M-V": -0.75, "spread": "0.23 eV (34%)"}, "vibrations": "calculated", "desorption": {"log10_prefactor_per_second_at_250_C": 17.5, "log10_rate_constant_per_second": {"r²SCAN+rVV10": [10.6, 12.0, 12.8], "rev-vdW-DF2": [11.5, 12.6, "at once"], "optB88-vdW": [8.9, 10.6, 11.7], "HSE06-D3(BJ)": [8.8, 10.4, 11.6], "ωB97M-V": [9.8, 11.2, 12.2], "spread": [2.7, 2.2, null]}}}, "fastest_reaction_by_r²SCAN+rVV10_at_250_C": {"equation": "N–H* + Si(nPr)Cl₃ → N–Si(nPr)Cl₂* + HCl", "sort": "exchange of its Cl with the face's N–H", "lengths_at_its_top_Å": {"N–H, parting": 1.02, "Si–Cl, parting": 2.15, "Si–N, forming": 2.12}, "vibrations": "calculated", "log10_prefactor_per_second_at_250_C": 10.5}}}, "inhibitor_layers": {"W(110)": {"form": "a layer of SiC₃H₇ and Cl from Si(nPr)Cl₃, held by Si–W bonds (Si(nPr)Cl₃ → SiC₃H₇* + 3 Cl*)", "molecules_in_the_cell": 2, "molecules_per_nm2": 1.3, "height_Å": 5.7, "bonds_to_the_face_of_its_largest_fragment": {"Si–W": {"for_each_molecule": 4.0, "mean_Å": 2.63}}, "share_of_the_face_hidden_from_above": 0.71, "widest_opening_from_above_Å": 2.8, "widest_opening_with_one_missing_Å": 6.2, "energy_of_adding_the_first_eV": {"r²SCAN+rVV10": -5.49, "rev-vdW-DF2": -4.98, "optB88-vdW": -4.84, "spread": "0.65 eV (12%)"}, "loss_by_heat": {"equation": "C₃H₇Si* → C₃H₇* + Si*", "doubts": ["Some of these results are doubtful; see the notes after them."], "reaction_energy_eV": {"r²SCAN+rVV10": 1.35, "rev-vdW-DF2": 1.24, "optB88-vdW": 1.3, "spread": "0.11 eV (8%)"}, "vibrations": "calculated and estimated", "log10_rate_of_crossing_its_top_per_molecule_per_second": {"r²SCAN+rVV10": [-5.0, -1.5, 0.9], "rev-vdW-DF2": [-3.5, -0.3, 1.9], "optB88-vdW": [-4.4, -1.0, 1.3], "spread": [1.5, 1.2, 1.0]}, "notes_on_the_results": {"doubts": ["By r²SCAN+rVV10 at 250 °C its product mostly falls back, so its rate of crossing is an upper limit on its decomposing by this path.", "In C₃H₇Si* → C₃H₇* + Si* nothing was followed to the gas. Its products lie where the path ended, which may be far above their lowest places. So the molecule may decompose nearly as fast as it crosses that top."]}}}, "Si₃N₄": {"form": "a layer of SiC₃H₇Cl₂ from Si(nPr)Cl₃, held by Si–N bonds, in place of some of the face's H (Si(nPr)Cl₃ + H* → SiC₃H₇Cl₂* + HCl)", "doubts": ["Some of these results are doubtful; see the notes after them."], "molecules_in_the_cell": 3, "molecules_per_nm2": 2.6, "height_Å": 5.2, "bonds_to_the_face": {"Si–N": {"for_each_molecule": 1.0, "mean_Å": 1.69}}, "share_of_the_face_hidden_from_above": 0.86, "widest_opening_from_above_Å": 2.5, "widest_opening_with_one_missing_Å": 4.0, "face's_protons_left_in_the_cell": {"N–H": 12}, "energy_of_adding_the_first_eV": {"r²SCAN+rVV10": -0.54, "rev-vdW-DF2": -0.52, "optB88-vdW": -0.7, "HSE06-D3(BJ)": -0.77, "ωB97M-V": -0.68, "spread": "0.25 eV (46%)"}, "loss_by_heat": {"equation": "C₃H₈Cl₂NSi* + H* → C₃H₉Cl₂NSi", "doubts": ["Some of these results are doubtful; see the notes after them."], "reaction_energy_with_the_by_product_in_the_gas_eV": {"r²SCAN+rVV10": 3.14, "rev-vdW-DF2": 2.82, "optB88-vdW": 3.2, "HSE06-D3(BJ)": 3.37, "ωB97M-V": 3.46, "spread": "0.64 eV (20%)"}, "vibrations": "calculated", "log10_rate_per_molecule_per_second": {"r²SCAN+rVV10": [-19.3, -13.1, -8.8], "rev-vdW-DF2": [-17.2, -11.4, -7.4], "optB88-vdW": [-18.3, -12.2, -8.0], "HSE06-D3(BJ)": [-19.6, -13.0, -8.7], "ωB97M-V": [-20.8, -14.1, -9.6], "spread": [3.6, 2.7, 2.2]}, "notes_on_the_results": {"doubts": ["The layer is crowded, in that its weakest molecule gains 0.6 eV less than a lone one in r²SCAN+rVV10. Any one molecule's loss can relieve that, so a fast loss may only thin the layer."]}}, "loss_by_H₂": {"equation": "C₃H₇Cl₂Si* + H₂ → C₃H₈Cl₂Si + H*", "doubts": ["Some of these results are doubtful; see the notes after them."], "reaction_energy_with_the_by_product_in_the_gas_eV": {"r²SCAN+rVV10": 1.14, "rev-vdW-DF2": 1.07, "optB88-vdW": 1.37, "HSE06-D3(BJ)": 1.24, "ωB97M-V": 1.33, "spread": "0.30 eV (26%)"}, "vibrations": "calculated", "log10_rate_per_molecule_per_second": {"r²SCAN+rVV10": [-20.7, -16.1, -13.0], "rev-vdW-DF2": [-20.4, -15.8, -12.8], "optB88-vdW": [-21.3, -16.5, -13.3], "HSE06-D3(BJ)": [-20.5, -15.9, -12.8], "ωB97M-V": [-22.7, -17.7, -14.3], "spread": [2.3, 1.9, 1.5]}, "notes_on_the_results": {"doubts": ["A stretch of its way has no located saddle, and a higher one may lie there.", "The layer is crowded, in that its weakest molecule gains 0.6 eV less than a lone one in r²SCAN+rVV10. Any one molecule's loss can relieve that, so a fast loss may only thin the layer."]}}, "notes_on_the_results": {"doubts": ["Its first molecule's energy is -0.54 eV in r²SCAN+rVV10, where the separate calculation of its reactions on the clean face gave -0.04, at another site or in another pose or cell."]}}}, "precursor_on_a_full_layer": {"W(110)": {"note": "These take the layer as given, though r²SCAN+rVV10 doesn't show it to stay at 350 °C.", "cell": "1.48 nm², with 112 atoms in the slab and its layer, 2×2 k-points and a cutoff of 540 eV", "doubts": ["Some of these results are doubtful; see the notes after them."], "not_searched": ["No further reaction was searched, since in the learned potential the precursor reacts freely with the face itself."], "whole_molecule": {"held_by": "bonding of its C to the face's W, bonding of its O to the face's W and bonding of its Mo to the face's W", "shortest_distances_Å": {"its C to the face's W": 2.1}, "height_of_its_Mo_above_the_undisturbed_layer's_highest_heavy_atom_Å": -1.7, "bader_charge_of_the_bound_molecule_e": -3.69, "binding_energy_eV": {"r²SCAN+rVV10": -3.51, "rev-vdW-DF2": -2.93, "optB88-vdW": -2.66, "spread": "0.85 eV (24%)"}, "vibrations": "estimated", "desorption": {"log10_prefactor_per_second_at_250_C": 20.6, "log10_rate_constant_per_second": {"r²SCAN+rVV10": [-20.6, -12.7, -7.4], "rev-vdW-DF2": [-13.7, -7.1, -2.7], "optB88-vdW": [-10.5, -4.5, -0.5], "spread": [10.1, 8.2, 6.9]}}}, "fastest_reaction_by_r²SCAN+rVV10_at_250_C": {"equation": "Mo(CO)₆ → Mo(CO)₅* + CO*", "doubts": ["Some of these results are doubtful; see the notes after them."], "sort": "scission of its Mo–CO bond", "lengths_at_its_top_Å": {"Mo–C, parting": 3.16}, "reaction_energy_eV": {"r²SCAN+rVV10": -3.71, "rev-vdW-DF2": -3.09, "optB88-vdW": -2.88, "spread": "0.83 eV (22%)"}, "vibrations": "estimated", "log10_prefactor_per_second_at_250_C": 13.4, "notes_on_the_results": {"doubts": ["By r²SCAN+rVV10 at 250 °C its product mostly falls back, so its rate rests on the assumed further step, and would be higher if that is quicker.", "Its saddle wasn't followed down to the reactants and the products.", "The search moved inhibitors by up to 3.1 Å across the face, and the energies include that. No barrier to those moves was calculated, so the layer may block more than this shows."]}}, "notes_on_the_results": {"doubts": ["It counts as whole here, but has taken so much charge from the surface that it has all but reacted.", "The search moved inhibitors by up to 3.0 Å across the face, and the energies include that. No barrier to those moves was calculated, so the layer may block more than this shows."]}}, "Si₃N₄": {"not_searched": ["No attack on the inhibitor was searched, since none of the usual sorts suits it and this precursor."], "whole_molecule": {"held_by": "no bond or hydrogen bond, going by distances", "shortest_distances_Å": {"its O to an inhibitor's H": 2.52}, "height_of_its_Mo_above_the_undisturbed_layer's_highest_heavy_atom_Å": 1.2, "bader_charge_of_the_bound_molecule_e": -0.03, "binding_energy_eV": {"r²SCAN+rVV10": -0.6, "rev-vdW-DF2": -0.53, "optB88-vdW": -0.81, "HSE06-D3(BJ)": -0.66, "ωB97M-V": -0.68, "spread": "0.28 eV (47%)"}, "vibrations": "estimated", "desorption": {"log10_prefactor_per_second_at_250_C": 16.4, "log10_rate_constant_per_second": {"r²SCAN+rVV10": [10.6, 11.7, 12.4], "rev-vdW-DF2": [11.5, 12.4, 13.1], "optB88-vdW": [8.1, 9.7, 10.8], "HSE06-D3(BJ)": [9.9, 11.1, 12.0], "ωB97M-V": [9.7, 11.0, 11.8], "spread": [3.4, 2.7, 2.3]}}}, "fastest_reaction_by_r²SCAN+rVV10_at_250_C": {"equation": "Mo(CO)₆ → Mo(CO)₅* + CO", "doubts": ["Its by-product was started where a simple model of dispersion holds it well, so it may bind more strongly elsewhere on the surface."], "sort": "loss of its CO to the gas", "lengths_at_its_top_Å": {"Mo–C, parting": 3.01, "Mo–N, forming": 2.85}, "reaction_energy_with_the_by_product_in_the_gas_eV": {"r²SCAN+rVV10": 1.09, "rev-vdW-DF2": 1.27, "optB88-vdW": 0.96, "HSE06-D3(BJ)": 1.02, "ωB97M-V": 0.86, "spread": "0.41 eV (38%)"}, "desorption_barrier_of_the_by_product_eV": {"r²SCAN+rVV10": 0.13, "rev-vdW-DF2": 0.1, "optB88-vdW": 0.17, "HSE06-D3(BJ)": 0.12, "ωB97M-V": 0.13, "spread": "0.07 eV (54%)"}, "vibrations": "estimated", "log10_prefactor_per_second_at_250_C": 11.4}, "other_reactions": [{"equation": "Mo(CO)₆ → MoC₆O₆(NH₂)*, with what it took from the face in brackets", "doubts": ["Its way in between the inhibitors wasn't followed all the way from the gas, and may have a higher point.", "Some of these results are doubtful; see the notes after them."], "r²SCAN+rVV10": {"reaction_energy_eV": 1.28}, "notes_on_the_results": {"doubts": ["Its saddle wasn't followed down to the reactants and the products."]}}]}}, "precursor_on_a_layer_with_one_molecule_missing": {"W(110)": {"note": "These take the layer as given, though r²SCAN+rVV10 doesn't show it to stay at 350 °C.", "cell": "1.48 nm², with 98 atoms in the slab and its layer, 2×2 k-points and a cutoff of 540 eV", "doubts": ["Some of these results are doubtful; see the notes after them."], "not_searched": ["No further reaction was searched, since in the learned potential the precursor reacts freely with the face itself."], "whole_molecule": {"held_by": "bonding of its C to the face's W, bonding of its Mo to the face's W and bonding of its O to the face's W", "shortest_distances_Å": {"its O to the face's W": 2.0, "its Mo to the face's W": 2.73, "its C to the face's W": 2.01}, "height_of_its_Mo_above_the_undisturbed_layer's_highest_heavy_atom_Å": -1.9, "bader_charge_of_the_bound_molecule_e": -3.66, "binding_energy_eV": {"r²SCAN+rVV10": -5.52, "rev-vdW-DF2": -4.89, "optB88-vdW": -4.59, "spread": "0.93 eV (17%)"}, "vibrations": "estimated", "desorption": {"log10_prefactor_per_second_at_250_C": 19.8, "log10_rate_constant_per_second": {"r²SCAN+rVV10": [-45.3, -32.9, -24.4], "rev-vdW-DF2": [-37.9, -26.9, -19.4], "optB88-vdW": [-34.3, -23.9, -16.9], "spread": [11.0, 9.0, 7.5]}}}, "other_reactions": [{"equation": "Mo(CO)₆ → its products* (Mo–C parted)", "doubts": ["Some of these results are doubtful; see the notes after them."], "r²SCAN+rVV10": {"reaction_energy_eV": -5.45}, "notes_on_the_results": {"doubts": ["No barrier was found.", "At 250 °C its product mostly falls back.", "That nothing hinders its way from the gas is the learned potential's finding alone."]}}], "notes_on_the_results": {"doubts": ["It counts as whole here, but has taken so much charge from the surface that it has all but reacted."]}}, "Si₃N₄": {"not_searched": ["No attack on the inhibitor was searched, since none of the usual sorts suits it and this precursor."], "whole_molecule": {"held_by": "no bond or hydrogen bond, going by distances", "shortest_distances_Å": {"its C to an inhibitor's Cl": 3.4}, "height_of_its_Mo_above_the_undisturbed_layer's_highest_heavy_atom_Å": 2.1, "bader_charge_of_the_bound_molecule_e": -0.03, "binding_energy_eV": {"r²SCAN+rVV10": -0.53, "rev-vdW-DF2": -0.44, "optB88-vdW": -0.67, "HSE06-D3(BJ)": -0.58, "ωB97M-V": -0.57, "spread": "0.23 eV (43%)"}, "vibrations": "estimated", "desorption": {"log10_prefactor_per_second_at_250_C": 16.4, "log10_rate_constant_per_second": {"r²SCAN+rVV10": [11.5, 12.5, 13.1], "rev-vdW-DF2": [12.5, "at once", "at once"], "optB88-vdW": [9.8, 11.1, 11.9], "HSE06-D3(BJ)": [10.8, 11.9, 12.6], "ωB97M-V": [10.9, 12.0, 12.7], "spread": [2.7, null, null]}}}, "fastest_reaction_by_r²SCAN+rVV10_at_250_C": {"equation": "Mo(CO)₆ → Mo(CO)₅* + CO", "sort": "loss of its CO to the gas", "lengths_at_its_top_Å": {"Mo–C, parting": 3.11, "Mo–N, forming": 2.91}, "reaction_energy_with_the_by_product_in_the_gas_eV": {"r²SCAN+rVV10": 0.91, "rev-vdW-DF2": 1.12, "optB88-vdW": 0.83, "HSE06-D3(BJ)": 0.81, "ωB97M-V": 0.67, "spread": "0.45 eV (49%)"}, "desorption_barrier_of_the_by_product_eV": {"r²SCAN+rVV10": 0.12, "rev-vdW-DF2": 0.12, "optB88-vdW": 0.19, "HSE06-D3(BJ)": 0.14, "ωB97M-V": 0.13, "spread": "0.07 eV (58%)"}, "vibrations": "estimated", "log10_prefactor_per_second_at_250_C": 12.0}}}, "comparison": {"about": "These are calculated steps on ideal slabs, and no forecast of whether or where a film grows, even where the methods agree. A rule that we built on such steps called 22 of 50 published cases of selective deposition rightly (44%), where always saying “no selectivity” gets 25. What follows comes from the same states as the rates above. The precursor's uptake is how often an empty site gains it for at least a second. Where the bound molecule stays that long, every collision is assumed to count, less any that a calculated saddle before that state turns back. Otherwise it's the collisions times the chance of its likeliest reaction that leaves its central atom there. It has a range where a product can fall back or carry that atom off, or where the whole molecule, if it ignored its neighbours, would fill most sites but leaves within a second, as the further step that uses that state up takes a second or no time. Where r²SCAN+rVV10 has a by-product leave within that second, its calculated exit is the further step, and gives no range. By our own criterion the inhibitor stays where a lone molecule takes the layer's form within 100 s at 100 Pa, and then can't return to the gas within a second. A form that loses an H to a metal, or an acidic one to a bare metallic nitride's N or a metal's adsorbed O (whose hop to the metal is assumed), stays instead unless it's over 0.2 eV uphill in free energy, with that H adsorbed or gone as H₂ at 0.1 Pa, and always where we lack the H's energy. The layer is then taken to be complete, unless heat removes one of its molecules, or takes one over the top of a scission on a metal (other than a β hydrogen's), within a second, which may only thin it, and the precursor then has no rate. Nor has it where a form that wouldn't last crosses such a top, or loses one of two fragments other than H, sooner than it returns to the gas. Otherwise, where no form stays the surface is taken to be clean, though a few molecules may still break there, and where only another form does, whose layer wasn't calculated, the precursor has no rate. A layer is full by our own cut-off on what a further molecule gains, and a missing molecule's site is as it was before the inhibitor came. Further bonds, cross-links and reactions of a molecule's leftover ligands are left out, and only a few sorts of loss were searched. A form that has given off a by-product is assumed not to return, though on a hydroxylated oxide it might, by taking a neighbouring OH's proton.", "the_inhibitor's_fate": {"W(110)": {"r²SCAN+rVV10": ["stays", "stays", "thins or decomposes"], "rev-vdW-DF2": ["stays", "stays", "thins or decomposes"], "optB88-vdW": ["stays", "stays", "thins or decomposes"]}, "Si₃N₄": {"r²SCAN+rVV10": ["stays", "stays", "stays"], "rev-vdW-DF2": ["stays", "stays", "stays"], "optB88-vdW": ["stays", "stays", "stays"], "HSE06-D3(BJ)": ["stays", "stays", "stays"], "ωB97M-V": ["stays", "stays", "stays"]}}, "log10_of_the_precursor's_uptake_on_W(110)_over_that_on_Si₃N₄": {"without the inhibitor": {"r²SCAN+rVV10": [11.8, 10.3, 9.3], "rev-vdW-DF2": [13.2, 11.5, 10.3], "optB88-vdW": [10.4, 9.2, 8.4], "spread": [2.8, 2.3, 1.9]}}, "at_250_C": {"the inhibitor": "By r²SCAN+rVV10, on W(110) the inhibitor stays, and on Si₃N₄ it stays. On W(110) the inhibitor's own barrier is rough, as its top is no saddle. On W(110) heat breaks up a better-held molecule of the layer in very roughly 10^1 s (C₃H₇Si* → C₃H₇* + Si*, +1.3 eV), though its fragments lie so high, where its path ended, that they would nearly always rejoin. What that leaves can differ from the calculated gap. On W(110) one more molecule would still lower the free energy, by about 2.3 eV, so a real layer is probably denser, and may block better. On W(110) no rate is given for the layer's loss by H₂. On Si₃N₄ each of its molecules keeps a reactive group on its Si, whose further reactions are left out.", "without the inhibitor": "By r²SCAN+rVV10, on W(110) the precursor binds by 5.5 eV and stays, and is assumed to be taken up at every collision, which is an upper limit, as any barrier on its way in is left out. On W(110) its bound state already has a bond far longer than in the gas, and so is partly reacted. On Si₃N₄ the precursor is taken up by reacting (Mo(CO)₆ → Mo(CO)₅* + CO), at about 10^-6 s⁻¹. Its calculated uptake is at least tenfold faster on W(110) by all 3 methods."}}, "run_times": {"about": "Measured hours of all the calculations that this pair draws on, most of which other records share. A card is a GPU.", "programs": ["dft", "dft", "PET-MAD-S 1.6.0", "simple-dftd3 1.7"], "r²SCAN+rVV10": {"core_hours": 1065.66, "card_hours": 0.75}, "rev-vdW-DF2": {"core_hours": 114.29}, "optB88-vdW": {"core_hours": 98.65}, "HSE06-D3(BJ)": {"core_hours": 32.67, "card_hours": 0.11}, "ωB97M-V": {"core_hours": 98.5, "card_hours": 0.21}, "searches, and other runs": {"core_hours": 454.99, "card_hours": 0.23}}}